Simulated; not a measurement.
{"formula": "NiTa2F12", "space_group": "P-1", "property": "relaxed structure and formation energy", "method": {"name": "r²SCAN+U+rVV10 (U = 2.4 eV on Ni)", "program": "dft", "known_error": "On oxides and halides with a U in our tests, it missed measured formation enthalpies by 0.03 eV per atom and volumes by 2% on average; but in 131 F-rich crystals, r²SCAN+rVV10, mostly without a U, made every volume smaller than the measured one, by 6% on average. Its competing phases and elements may have used any of our builds. Put on one zero, their energies agreed within 0.13 meV per atom in nine of ten, but about one magnetic run in fifty ended in another state."}, "notes": ["The values with spin–orbit coupling rest on a further run, with no atom moved and the spins started along c. All the others leave it out.", "The hull is built from a list of measured and predicted phases of these elements, in the same method. Most of those were relaxed by a learned potential and then loosely by DFT, which in a few left the potential's cell as it was.", "The energies of the metals with a U, and of O₂, F₂ and Cl₂, each have a shift that is fitted to measured formation enthalpies.", "In our tests on fluorides of Cr and Co, the method favoured the metal's higher valence by about 0.2 eV per metal atom, which bears on the energy above the hull.", "A label such as F1 counts that element's sites, in the structure's order.", "The formation energy is relative to Ni's fitted energy, bcc Ta and F₂'s fitted energy.", "Our list of phases has no other structure of this formula, so none was compared.", "In our tests on five chlorides and bromides, the gap in r²SCAN with a U was up to 1.5 eV too narrow. We have tested no fluoride, whose gap may be several eV too narrow.", "r²SCAN+U+rVV10 can choose the wrong magnetic order, or give one to a crystal that really has none."], "caution": "Some of these results are doubtful; see the notes after them.", "structure": {"cell": {"a": 4.934, "b": 5.343, "c": 8.642, "alpha": 74.51, "beta": 89.92, "gamma": 63.15}, "sites": [["Ni", "1a", 0, 0, 0], ["Ta", "2i", 0.2627, 0.5138, 0.7317], ["F", "2i", 0.0315, 0.2635, 0.4484], ["F", "2i", 0.0046, 0.7393, 0.8709], ["F", "2i", 0.0675, 0.2614, 0.8069], ["F", "2i", 0.4501, 0.7471, 0.0643], ["F", "2i", 0.4514, 0.7494, 0.7107], ["F", "2i", 0.4609, 0.7393, 0.3701]], "relaxed_in": "r²SCAN+U+rVV10 (U = 2.4 eV on Ni)", "before_relaxation": {"source": "a guess, made by putting other elements into another crystal's structure, and relaxing or resizing it with learned potentials", "space_group": "P-1", "cell": {"a": 5.161, "b": 5.325, "c": 9.153, "alpha": 74.25, "beta": 88.58, "gamma": 62.58}, "sites": [["Ni", "1a", 0, 0, 0], ["Ta", "2i", 0.2739, 0.5019, 0.7443], ["F", "2i", 0.015, 0.2713, 0.4203], ["F", "2i", 0.0304, 0.7224, 0.8833], ["F", "2i", 0.0918, 0.2435, 0.8208], ["F", "2i", 0.4327, 0.7581, 0.0702], ["F", "2i", 0.4438, 0.7502, 0.7184], ["F", "2i", 0.4614, 0.7447, 0.3598]]}}, "values": {"formation_energy_eV_per_atom": -3.257, "energy_above_hull_meV_per_atom": 0, "band_gap_eV": 5.3, "gap_is_direct": false, "least_direct_gap_eV": 5.33, "density_g_per_cm3": 5.55, "volume_Å3_per_atom": 12.93, "magnetic_order": "ferromagnetic", "kind_of_order_is_decided_in_this_method": false, "net_moment_μB_per_formula_unit": 2.0, "formation_energy_with_spin_orbit_eV_per_atom": -3.255, "band_gap_with_spin_orbit_eV": 5.27, "dimensions_of_bonding": 2, "is_polar": false, "nearest_neighbours_Å": {"Ta–F": 1.84, "Ni–F": 1.99}, "neighbours": {"Ni": "6 F (2 at 1.99, 2 at 2.00 and 2 at 2.01 Å) [NiF₆ octahedron]", "Ta": "6 F at 1.84 to 1.99 Å [TaF₆ octahedron, angles 82 to 98°]", "F1, F5 and F6": "1 Ta at 1.84 to 1.85 Å", "F2, F3 and F4": "1 Ta at 1.97 to 1.99 Å and 1 Ni at 1.99 to 2.01 Å (Ta–F–Ni 137 to 146°)"}, "shortest_distances_of_other_pairs_Å": {"Ni–Ta": 3.71}, "lowest_mixture_of_other_formulas": [{"formula": "TaF5", "space_group": "C2/m", "share_of_atoms": 0.8, "formation_energy_eV_per_atom": -3.463, "structure_is_from": "the Materials Project"}, {"formula": "NiF2", "space_group": "P4_2/mnm", "share_of_atoms": 0.2, "formation_energy_eV_per_atom": -2.294, "structure_is_from": "the Materials Project"}], "energy_above_that_mixture_meV_per_atom": -27}, "notes_on_the_results": {"notes": ["DFT reaches this structure both by itself and after a learned potential has taken the relaxation's first steps. No distortion of lower symmetry was looked for, except any that an order of spins or orbitals brings, so the crystal may be unstable against one.", "The lowest orders that were compared lie within 1 meV per magnetic atom of each other, so in this method the crystal would order only below about 10 K, if at all, unless other pairs of spins couple more strongly.", "Through its 6 F, Ni shares corners with 6 Ta. Through its 6 F, Ta shares corners with 3 Ni.", "The strongest bonds, judged by their lengths, form layers, and the shortest contact between those is F–F at 2.79 Å.", "The magnetic order is undecided, since the lowest states are too close to rank with confidence.", "Occupations of the d shells' natural orbitals, out of 1 for each spin, with U = 2.4 eV on Ni: Ni, majority 1.00 × 4, 0.99 and minority 1.00 × 3, 0.09 × 2.", "The band gap is indirect, from the zone-boundary point k = (0.5, 0, 0) to the zone-boundary point k = (0, 0, 0.5). Both edges of the gap belong to the minority spin. The least direct gap within one spin lies at the zone-boundary point k = (0, 0.5, 0). Here k is in the reciprocal axes of the conventional cell."]}, "run_times": {"relaxation_and_ground_state": ["The learned potential PET-OMat, first guess at the structure, which DFT may not use (15 atoms): 11 s on 4 vCPUs (AMD EPYC).", "r²SCAN+U+rVV10 single point, 9 runs (spin-polarised): from 8 s (15 atoms, 60 k-points) to 11 s (30 atoms, 16 k-points, light settings) on 16 vCPUs (AMD EPYC), summing to 86 s.", "r²SCAN+U+rVV10 single point, 2 runs (15 atoms, 32 k-points, light settings): 9 s and 13 s (spin-polarised) on 4 vCPUs (AMD EPYC).", "r²SCAN+U+rVV10 relaxation, 6 runs (spin-polarised): from 9 s (15 atoms, 32 k-points, 2 steps) to 36 s (30 atoms, 112 k-points, 2 steps) on 16 vCPUs (AMD EPYC), summing to 2.0 min.", "r²SCAN+U+rVV10 single point with band energies, 3 runs (15 atoms, spin-polarised): from 8 s (32 k-points, bands at 18 k-points) to 32 s (224 k-points, bands at 194 k-points) on 16 vCPUs (AMD EPYC), summing to 64 s.", "r²SCAN+U+rVV10+SOC single point with band energies (15 atoms, 32 k-points, bands at 18 k-points): 19 s on 16 vCPUs (AMD EPYC).", "Together these used 79 vCPU-minutes."]}}